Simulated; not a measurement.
{"formula": "Li2La2O2TeSe", "space_group": "P4mm", "property": "orbital make-up of the electronic states", "method": {"name": "r²SCAN, with Löwdin's projections of the states", "program": "our DFT code", "known_error": "In our tests on 61 crystals, our DFT code and VASP agreed within 0.05 eV on a centre and 1 point on a share nine times in ten, but another choice of orbitals often changes a share by 10 to 60% of itself, and typically moves a centre by 0.1 eV, or by 0.3 for an early metal's d and 0.7 for a metal's p."}, "notes": ["Our DFT code projects the states on free atoms' orbitals, made orthogonal by Löwdin's method, and our own script averages over energy, so counts and shares are approximate.", "A shell's centre is the mean energy of the middle 80% of its filled states, over all its element's atoms, and its marks are the means around their 10% and 90% points. Its count includes its share of the bonds, so a formally empty shell has one too.", "What a shell has below the lowest energy that is counted, as in the 2s bands of N, O and F, is left out, so its count can be short.", "Energies are from the valence-band top, and states are counted down to −12 eV, or −17 for Te 5s. A shell may have gaps between its marks, so its centre is a mean and needn't be a level. Weight in a distant band can pull a mark far out, and the centre too.", "The shares of the highest filled and the lowest empty state are means over any states that are degenerate with them. Those within 0.3 eV can differ, since a flatter band nearby can outweigh that state.", "The rest of the states lies in shells that aren't named, such as most elements' outer s, or in no orbital, as between the atoms. At the lowest empty state it is so large that the named shells are a poor description. Most metals' empty p shells aren't projected on, so their neighbours' counts and shares take in part of that weight.", "The d shell of La is wide enough to take in part of the neighbours' states, so its weight in the filled states can be too high.", "The f shell of La is empty in the free atom, so its count is mixed in from other states, and its weight in the filled states depends much on the projection.", "r²SCAN puts the empty f levels of La too low, so their share of the lowest empty states can be too high.", "These states are calculated without spin–orbit coupling, which would split Se 4p and Te 5p.", "The remaining notes are on the crystal's structure and ground state.", "The gap in r²SCAN is typically 20 to 30% too narrow, by our tests.", "With spin–orbit coupling a gap in r²SCAN is usually too narrow, so it needn't be nearer the real one than the gap without."], "structure": {"cell": {"a": 4.161, "c": 9.403}, "sites": [["Li", "2c", 0.5, 0, 0], ["La", "1a", 0, 0, 0.3524], ["La", "1b", 0.5, 0.5, 0.6045], ["O", "2c", 0.5, 0, 0.4778], ["Te", "1a", 0, 0, 0.8108], ["Se", "1b", 0.5, 0.5, 0.1614]], "relaxed_in": "r²SCAN", "starting_structure": "a calculated one from the Open Quantum Materials Database"}, "values": {"filled_shells": {"La 5d": {"electrons_per_atom": 1.3, "centre_eV": -3.1, "lower_mark_eV": -5.1, "upper_mark_eV": -1.6}, "La 4f": {"electrons_per_atom": 0.2, "centre_eV": -2.31, "lower_mark_eV": -3.5, "upper_mark_eV": -0.9}, "O 2p": {"electrons_per_atom": 4.7, "centre_eV": -2.94, "lower_mark_eV": -3.6, "upper_mark_eV": -1.9}, "Te 5s": {"electrons_per_atom": 1.7, "centre_eV": -9.9, "lower_mark_eV": -10.1, "upper_mark_eV": -9.3}, "Te 5p": {"electrons_per_atom": 5.0, "centre_eV": -1.39, "lower_mark_eV": -2.7, "upper_mark_eV": -0.3}, "Se 4p": {"electrons_per_atom": 5.1, "centre_eV": -1.77, "lower_mark_eV": -2.9, "upper_mark_eV": -1.0}}, "shares_within_0.3_eV_of_the_valence_band_top_percent": {"Te 5p": 80, "Se 4p": 7, "La 5d": 5, "O 2p": 3, "La 4f": 2, "the rest": 3}, "shares_within_0.3_eV_of_the_conduction_band_bottom_percent": {"La 5d": 52, "La 4f": 8, "O 2p": 4, "Te 5s": 1, "Se 4p": 1, "the rest": 34}, "shares_of_the_highest_filled_state_percent": {"Te 5p": 77, "Se 4p": 11, "O 2p": 5, "La 5d": 3, "La 4f": 2, "the rest": 2}, "shares_of_the_lowest_empty_state_percent": {"La 5d": 33, "O 2p": 4, "La 4f": 4, "Se 4p": 1, "the rest": 58}}, "ground_state": {"method": "r²SCAN", "program": "our DFT code", "energy_above_hull_meV_per_atom": 6, "magnetic_order": "none"}, "run_times": {"this_property": ["Our DFT code, r²SCAN single point with density of states (8 atoms, 108 k-points, 1,014-point k-mesh for the density of states): 11 s on 16 vCPUs (Intel Xeon)."]}}